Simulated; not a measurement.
{"formula": "MgPd2Au5", "space_group": "Pbam", "property": "Bader charges", "method": {"name": "r²SCAN, with Bader's analysis of the density", "program": "our DFT code", "known_error": "In our tests on over 100 crystals, our DFT code's and VASP's mean charges of an element differed by 0.01 e in the median, and by about 0.3 e at most, in perchlorates, where our DFT code's match a calculation with all the electrons."}, "notes": ["Sites are numbered by element in the order of the structure's list, and are given only where an element's atoms differ by 0.05 e or more.", "A Bader charge is not an oxidation state: in a salt it's usually smaller, and in an alloy it also counts how the atoms share the space.", "Our own script averages the atoms' charges, and gives any maximum of the density on a bond between two like atoms of a non-metal or metalloid to those atoms.", "Electrons between the atoms, as in an electride, count as an atom's unless the density has a maximum there.", "The values leave out spin–orbit coupling."], "values": {"mean_charges_e": {"Mg": 1.65, "Pd": -0.13, "Au": -0.28}, "charges_of_unlike_sites_e": {"Au1": -0.32, "Au2": -0.2, "Au3": -0.33}, "mean_basin_volumes_Å3": {"Mg": 5.5, "Pd": 16.8, "Au": 18.9}}, "structure": {"cell": {"a": 5.74, "b": 11.488, "c": 4.046}, "sites": [["Mg", "2a", 0, 0, 0], ["Pd", "4h", 0.2507, 0.123, 0.5], ["Au", "2c", 0, 0.5, 0], ["Au", "4g", 0.0029, 0.2451, 0], ["Au", "4h", 0.2473, 0.877, 0.5]], "relaxed_in": "r²SCAN", "starting_structure": "a calculated one from the Open Quantum Materials Database"}, "ground_state": {"method": "r²SCAN", "program": "our DFT code", "energy_above_hull_meV_per_atom": 0, "magnetic_order": "none"}, "run_times": {"this_property": ["Our DFT code, r²SCAN single point with Bader charges (16 atoms, 324 k-points): 38 s on 16 vCPUs (Intel Xeon)."]}}